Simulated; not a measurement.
{"formula": "Pb2ZrTiO6", "space_group": "R3m", "property": "band gap", "method": {"name": "HSE06, without phonons or spin–orbit coupling, but for the values that name the coupling", "program": "dft", "known_error": "In our tests on 25 oxides of early transition metals to which it gave 2 to 4 eV, HSE06 missed the measured gap, mostly an edge of absorption, by 0.4 eV on average, and was usually too wide."}, "notes": ["The change that spin–orbit coupling makes to the gap is from HSE06 made self-consistent with it.", "Coordinates of k are in the reciprocal axes of the conventional cell."], "caution": "The crystal's structure or ground state is in some doubt; see the notes after the results.", "values": {"band_gap_eV": 3.88, "gap_type": "indirect", "valence_top_at": "zone-boundary point k = (0, 0.5, 1)", "conduction_bottom_at": "Γ", "least_direct_gap_eV": 3.93, "least_direct_gap_at": "zone-boundary point k = (0, 0.5, 1)", "band_gap_with_spin_orbit_eV": 3.68, "gap_type_with_spin_orbit": "direct, or nearly so", "least_direct_gap_with_spin_orbit_eV": 3.68}, "structure": {"cell": {"a": 5.735, "c": 14.244}, "sites": [["Pb", "3a", 0, 0, 0], ["Pb", "3a", 0, 0, 0.4976], ["Zr", "3a", 0, 0, 0.7297], ["Ti", "3a", 0, 0, 0.2297], ["O", "9b", 0.1667, 0.8333, 0.2937], ["O", "9b", 0.1768, 0.8232, 0.7988]], "relaxed_in": "r²SCAN", "starting_structure": "a calculated one from the Materials Project"}, "ground_state": {"method": "r²SCAN", "program": "dft", "energy_above_hull_meV_per_atom": 31, "band_gap_eV": 3.0, "band_gap_with_spin_orbit_eV": 2.96, "magnetic_order": "none"}, "notes_on_the_results": {"notes": ["The remaining notes are on the crystal's structure and ground state.", "Another structure of this formula, one from the Materials Project in space group P4mm, lies 10 meV per atom below the crystal."]}, "run_times": {"this_property": ["HSE06 single point with band energies, 2 runs (10 atoms, bands at 1 k-point): 18 s (3×3×3 k-mesh) and 31 s (4×4×4 k-mesh) on 16 vCPUs (AMD EPYC).", "HSE06+SOC single point with band energies (10 atoms, 3×3×3 k-mesh, bands at 1 k-point): 83 s on 16 vCPUs (AMD EPYC).", "Together these used 35 vCPU-minutes."]}}